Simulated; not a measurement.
{"formula": "MgHfIrAl", "space_group": "F-43m", "property": "elastic stiffness", "method": {"name": "r²SCAN, from the stresses under strains of about 1% with the atoms relaxed, at 0 K", "program": "dft", "known_error": "In our tests of r²SCAN on semiconductors and insulators without moments, the bulk modulus was typically 6% from the measured one (167 crystals), and the shear modulus 4%, mostly too high (57)."}, "notes": ["The constants are the independent ones, in Voigt's notation.", "The first three moduli are a polycrystal's, as Hill's means of Reuss's and Voigt's bounds, and they give the sound speeds and the Debye temperature. The hydrostatic bulk modulus is a single crystal's, in the limit of zero pressure. The minimum conductivity is Cahill's estimate of what vibrations alone would carry in the same solid fully disordered, at high temperature, and isn't the crystal's.", "An elastically stable crystal can still have unstable vibrations.", "The values leave out spin–orbit coupling.", "The remaining notes are on the crystal's structure and ground state.", "In an intermetallic compound, boride, carbide or silicide of a transition metal, the gap in r²SCAN can be too wide as well as too narrow."], "caution": "Some of these results are doubtful; see the notes after them.", "values": {"bulk_modulus_GPa": 157, "shear_modulus_GPa": 72.0, "young_modulus_GPa": 188, "poisson_ratio": 0.3, "elastically_stable": true, "elastic_constants_GPa": {"C11": 205, "C12": 134, "C44": 115}, "density_g_per_cm3": 10.8, "hydrostatic_bulk_modulus_GPa": 157, "bulk_modulus_bounds_GPa": [157, 157], "shear_modulus_bounds_GPa": [60.9, 83.2], "universal_anisotropy_index": 1.8, "bulk_over_shear_modulus": 2.18, "young_moduli_along_x_y_z_GPa": [99.6, 99.6, 99.6], "linear_compressibilities_along_x_y_z_per_TPa": [2.12, 2.12, 2.12], "longitudinal_sound_speed_km_per_s": 4.85, "transverse_sound_speed_km_per_s": 2.59, "mean_sound_speed_km_per_s": 2.89, "debye_temperature_K": 340, "minimum_lattice_thermal_conductivity_W_per_m_K": 0.87}, "structure": {"cell": {"a": 6.387}, "sites": [["Mg", "4a", 0, 0, 0], ["Hf", "4c", 0.25, 0.25, 0.25], ["Ir", "4b", 0.5, 0.5, 0.5], ["Al", "4d", 0.75, 0.75, 0.75]], "relaxed_in": "r²SCAN", "starting_structure": "a calculated one from the Open Quantum Materials Database"}, "ground_state": {"method": "r²SCAN", "program": "dft", "energy_above_hull_meV_per_atom": 56, "magnetic_order": "none"}, "notes_on_the_results": {"notes": ["The crystal is so anisotropic that its polycrystal's shear modulus, and what follows from that, is only a rough guide."]}, "run_times": {"this_property": ["r²SCAN relaxation in a fixed cell for the elastic constants, 2 runs (4 atoms, 7×7×7 k-mesh, 4 steps): 24 to 25 s each on 4 vCPUs (Intel Xeon)."]}}